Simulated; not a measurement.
{"material": "amorphous SiO₂/largely crystalline HfO₂ with an oxide layer of 50% Ba and 50% Nd", "family": "dipole layers between amorphous silica and largely crystalline hafnia", "design": {"dopant": "Ba", "codopant": "Nd", "share": 50}, "added_cations_1e14_per_cm2": {"Ba": 3.63, "Nd": 3.63}, "method": "Learned potentials made this structure. NEP89 quenched the two films, and PET-MAD relaxed them, and then, with every mass set to 25 u, melted the middle of the stack at 5000 K, held it at 3200 K for 4.5 ps, cooled it to 1400 K in 9 ps and then to 100 K, and relaxed it. r²SCAN in our DFT code at 500 eV (PAW, Γ point, dipole correction) then relaxed it for up to 12 steps, towards 0.12 eV/Å. Atoms tagged 0 stayed where the potentials put them, and those tagged 2 moved as one body. The undoped stacks' and crystalline oxides' values were calculated beforehand in our DFT code, with the same PAW files. A threshold shift is the vacuum step of a blank, which is the same stack with a layer of HfO₂, less this stack's. The learned potential is poor for open 4f shells, so it melted La in place of Nd, and only the DFT relaxation tells the two apart. There Nd is trivalent, with its 4f electrons held in the core, so their levels are left out of the gap.", "check_against_measurements": "This method missed its check: for six elements, differences between mean shifts were 0.32 V off, where 0.25 was allowed and predicting no change gives 0.44. That supports a large change's direction, and not its size. The other quantities are unchecked. No measured shift was compared for Ba. No measured shift was compared for Nd.", "limits": "There is no silicon channel, gate metal or fixed charge, and the layer was put at the interface by hand. The potentials have no explicit long-range electrostatics. PET-MAD's energies favour large dipoles more than r²SCAN's do, so it probably exaggerates differences between layers. The slab's free faces can set its gap. The melt's height is fixed by an assumed volume for each oxide, which the added thickness mostly repeats.", "note": "This is one small glass. Its step scatters from glass to glass by 0.6 to 1.2 V, depending on the layer, so only the mean of many is a prediction. A state's shares are as our DFT code divides it among the atoms, and another division would give other shares.", "caution": "Some of these results are doubtful; see the notes after them.", "zero_of_the_shifts": "The blank only adds HfO₂ to HfO₂, which should shift nothing, yet its vacuum step lies 0.26 ± 0.05 V from that of the stack with no layer, for an unknown cause. So the zero of these shifts is unsure by about that much, and those from the blank were mostly more negative than the measured ones.", "threshold_shift_of_all_cells_V": {"mean": -1.04, "standard_error": 0.076, "cells": 128, "mean_from_the_stack_with_no_layer": -0.775}, "r2SCAN": {"vacuum_step_hafnia_less_silica_eV": -0.26, "slab_gap_eV": 4.187, "highest_filled_state_shares": {"O": 0.95, "Si": 0.0, "Hf": 0.04, "Ba": 0.01, "Nd": 0.01}, "lowest_empty_state_shares": {"O": 0.69, "Si": 0.25, "Hf": 0.01, "Ba": 0.04, "Nd": 0.02}, "threshold_shift_V": -1.016, "largest_force_left_eV_per_angstrom": 0.103, "dopants": {"Ba": {"effective_coordination_number": 6.04, "oxygen_bond_angstrom": 2.748, "share_of_its_oxygens_on_Si": 0.72, "share_of_its_oxygens_on_Hf": 0.34}, "Nd": {"effective_coordination_number": 5.38, "oxygen_bond_angstrom": 2.375, "share_of_its_oxygens_on_Si": 0.5, "share_of_its_oxygens_on_Hf": 0.6}}, "Si_O_Si_bridges": 41, "oxygens_on_one_Si": 14, "O_O_bonds": 0}, "structure_from_the_learned_potentials": {"cell_angstrom": [10.5, 10.5, 29.0], "elements": "O O O O O O Si O Si Si Si O O O O O Si Si Si O O O O O O Si Si Si O O O Si O O O O Si O O O O Si O O O O Si Si O O Si Si O O Si O O O O O Si Si Si Si O O O Si O O O Si O O Hf O O Hf Hf Hf O O O Hf O O O O Hf O O O Hf O O Hf O O O O Hf O Hf O O Hf O O O O O O Hf Hf Hf O Hf Hf O O O Hf Hf O Hf O O O Hf O Hf O O O O O O O O Hf Hf O O Hf O Ba O Ba O Nd O O Ba O O O Nd O Ba Nd Nd O", "tags": "010001100100101110101101100111011110100001101111011100001100000110101010222211121121122122122121222111221222211122111111122211121211212121222211111111111111111111", "positions_angstrom": [[2.609, 7.785, 8.059], [5.072, 3.856, 12.26], [5.663, 5.964, 8.276], [4.306, 8.141, 6.11], [8.296, 1.01, 5.947], [5.552, 0.399, 14.883], [9.837, 1.59, 12.357], [8.242, 5.737, 7.271], [5.286, 4.387, 8.209], [5.32, 1.82, 15.621], [10.488, 8.053, 6.224], [6.395, 3.799, 7.2], [2.433, 10.308, 14.339], [2.153, 3.563, 5.49], [5.31, 3.761, 9.706], [1.639, 1.124, 9.384], [8.695, 6.407, 10.526], [8.825, 5.439, 5.784], [1.269, 7.244, 8.828], [3.838, 4.085, 7.547], [3.01, 2.941, 10.86], [8.841, 8.167, 14.039], [0.274, 1.742, 5.78], [9.494, 7.76, 11.052], [9.676, 3.182, 12.517], [6.728, 1.001, 6.277], [0.624, 3.317, 6.025], [2.922, 1.386, 10.375], [9.45, 5.302, 9.59], [4.508, 8.09, 15.371], [6.477, 1.127, 7.905], [5.62, 0.321, 9.075], [9.858, 0.891, 10.767], [6.44, 10.325, 10.339], [3.701, 5.602, 10.727], [6.797, 8.0, 7.294], [0.188, 4.425, 8.979], [1.538, 8.068, 5.706], [9.853, 0.628, 7.975], [2.889, 5.972, 6.035], [6.051, 10.086, 5.853], [0.536, 7.751, 11.733], [10.312, 2.99, 9.663], [4.785, 4.361, 5.13], [1.412, 7.86, 10.321], [1.301, 5.624, 8.981], [1.792, 10.444, 12.9], [0.028, 1.369, 9.355], [9.567, 6.902, 5.486], [8.014, 5.66, 11.735], [4.658, 7.338, 13.906], [5.471, 4.267, 13.816], [9.976, 4.324, 5.455], [4.895, 9.647, 8.175], [7.15, 6.618, 8.088], [6.222, 2.207, 5.293], [0.58, 6.458, 12.637], [7.594, 7.083, 9.551], [7.487, 4.775, 5.021], [0.604, 3.731, 7.579], [3.409, 4.463, 6.013], [5.507, 8.925, 6.856], [6.265, 3.812, 5.58], [4.156, 4.132, 10.911], [4.29, 1.128, 9.573], [0.049, 7.833, 7.876], [6.683, 2.371, 16.296], [2.859, 7.511, 6.475], [0.865, 9.148, 12.486], [9.984, 9.557, 5.875], [4.895, 5.723, 14.245], [9.77, 0.587, 6.368], [8.891, 3.399, 21.965], [1.898, 8.65, 21.971], [7.141, 10.064, 22.45], [3.641, 1.004, 23.979], [9.753, 6.388, 15.808], [3.664, 0.547, 18.515], [1.66, 2.988, 19.814], [5.393, 2.151, 23.553], [3.614, 4.598, 20.362], [3.876, 2.08, 19.752], [3.647, 8.696, 23.93], [0.321, 0.119, 18.171], [7.108, 7.477, 19.546], [1.894, 5.928, 22.162], [7.144, 6.255, 23.974], [1.547, 6.66, 19.458], [7.143, 4.814, 22.448], [1.894, 3.401, 21.967], [3.219, 7.567, 13.239], [5.396, 3.397, 21.966], [3.642, 10.063, 22.453], [2.39, 6.418, 16.86], [8.893, 8.648, 21.968], [5.909, 9.329, 16.182], [0.144, 6.255, 23.976], [5.392, 0.677, 22.164], [7.143, 1.006, 23.974], [9.988, 1.554, 16.88], [8.988, 8.334, 16.067], [7.116, 2.21, 19.089], [8.892, 2.152, 23.55], [3.644, 3.446, 23.924], [5.292, 9.715, 18.055], [1.895, 7.4, 23.554], [1.894, 0.678, 22.163], [0.142, 1.006, 23.977], [3.645, 6.253, 23.975], [4.986, 4.6, 18.2], [7.047, 7.719, 16.302], [3.711, 9.864, 20.318], [0.143, 10.065, 22.452], [3.644, 4.814, 22.448], [8.681, 8.756, 19.766], [10.401, 1.907, 19.72], [5.425, 3.462, 19.8], [3.269, 5.674, 18.539], [7.067, 9.9, 20.408], [8.824, 10.41, 18.602], [8.91, 3.995, 18.01], [5.394, 7.4, 23.55], [1.893, 2.151, 23.552], [0.142, 8.696, 23.928], [5.565, 8.595, 19.857], [0.278, 9.486, 20.1], [7.772, 10.189, 16.231], [8.893, 0.675, 22.162], [2.134, 8.439, 19.875], [5.392, 8.649, 21.965], [8.091, 1.37, 17.352], [1.874, 1.472, 18.255], [5.394, 5.926, 22.16], [0.098, 4.424, 20.296], [7.141, 8.697, 23.924], [0.201, 9.437, 16.422], [7.143, 3.448, 23.926], [2.231, 9.503, 18.152], [0.14, 3.448, 23.923], [0.143, 4.816, 22.449], [8.894, 7.4, 23.553], [8.894, 5.927, 22.162], [1.9, 4.126, 18.228], [8.82, 3.269, 19.842], [4.165, 1.498, 16.752], [6.944, 5.192, 16.795], [9.372, 7.772, 18.152], [7.43, 3.017, 11.285], [7.139, 4.478, 20.373], [0.034, 5.717, 17.972], [3.989, 7.397, 19.404], [0.765, 1.213, 13.04], [4.199, 8.005, 10.762], [4.726, 3.084, 14.712], [7.06, 4.269, 13.998], [2.792, 0.314, 11.62], [9.254, 5.465, 13.706], [5.829, 7.986, 12.986], [1.749, 2.156, 15.657], [2.012, 8.09, 15.361], [7.732, 9.268, 12.44], [8.505, 0.864, 12.887]]}, "structure_after_r2SCAN": {"cell_angstrom": [10.5, 10.5, 29.0], "elements": "O O O O O O Si O Si Si Si O O O O O Si Si Si O O O O O O Si Si Si O O O Si O O O O Si O O O O Si O O O O Si Si O O Si Si O O Si O O O O O Si Si Si Si O O O Si O O O Si O O Hf O O Hf Hf Hf O O O Hf O O O O Hf O O O Hf O O Hf O O O O Hf O Hf O O Hf O O O O O O Hf Hf Hf O Hf Hf O O O Hf Hf O Hf O O O Hf O Hf O O O O O O O O Hf Hf O O Hf O Ba O Ba O Nd O O Ba O O O Nd O Ba Nd Nd O", "tags": "010001100100101110101101100111011110100001101111011100001100000110101010222211121121122122122121222111221222211122111111122211121211212121222211111111111111111111", "positions_angstrom": [[2.609, 7.785, 8.059], [5.208, 3.562, 12.13], [5.663, 5.964, 8.276], [4.306, 8.141, 6.11], [8.296, 1.01, 5.947], [5.916, -0.189, 14.253], [9.952, 1.375, 12.332], [8.242, 5.737, 7.271], [5.286, 4.387, 8.209], [5.666, 1.167, 15.141], [10.488, 8.053, 6.224], [6.395, 3.799, 7.2], [2.623, 9.952, 14.215], [2.153, 3.563, 5.49], [5.349, 3.637, 9.635], [1.707, 1.076, 9.289], [8.661, 6.309, 10.504], [8.825, 5.439, 5.784], [1.266, 7.222, 8.81], [3.838, 4.085, 7.547], [3.03, 2.788, 10.889], [8.9, 7.654, 13.8], [0.274, 1.742, 5.78], [9.427, 7.667, 11.056], [9.811, 2.964, 12.445], [6.728, 1.001, 6.277], [0.624, 3.317, 6.025], [2.942, 1.25, 10.356], [9.487, 5.299, 9.513], [4.575, 7.589, 15.257], [6.477, 1.127, 7.905], [5.664, 0.278, 9.089], [9.999, 0.779, 10.73], [6.532, 10.319, 10.335], [3.762, 5.408, 10.699], [6.797, 8.0, 7.294], [0.229, 4.405, 8.99], [1.538, 8.068, 5.706], [9.853, 0.628, 7.975], [2.889, 5.972, 6.035], [6.051, 10.086, 5.853], [0.473, 7.562, 11.676], [10.362, 2.946, 9.653], [4.785, 4.361, 5.13], [1.372, 7.825, 10.296], [1.348, 5.604, 8.948], [1.85, 10.163, 12.855], [0.101, 1.329, 9.329], [9.567, 6.902, 5.486], [7.97, 5.398, 11.58], [4.727, 6.818, 13.796], [5.634, 3.832, 13.696], [9.976, 4.324, 5.455], [4.895, 9.647, 8.175], [7.15, 6.618, 8.088], [6.222, 2.207, 5.293], [0.571, 6.141, 12.34], [7.577, 7.042, 9.552], [7.487, 4.775, 5.021], [0.604, 3.731, 7.579], [3.409, 4.463, 6.013], [5.507, 8.925, 6.856], [6.265, 3.812, 5.58], [4.221, 3.936, 10.871], [4.341, 1.063, 9.606], [0.049, 7.833, 7.876], [7.022, 1.717, 15.806], [2.859, 7.511, 6.475], [0.906, 8.86, 12.547], [9.984, 9.557, 5.875], [4.966, 5.225, 14.186], [9.77, 0.587, 6.368], [9.161, 2.591, 21.518], [2.168, 7.842, 21.524], [7.411, 9.255, 22.003], [3.911, 0.196, 23.532], [9.976, 5.813, 15.475], [3.964, -0.231, 18.098], [1.952, 2.264, 19.384], [5.663, 1.342, 23.106], [3.835, 3.795, 19.893], [4.236, 1.281, 19.314], [3.917, 7.887, 23.483], [0.59, -0.537, 17.762], [7.362, 6.681, 19.142], [2.164, 5.12, 21.715], [7.414, 5.446, 23.527], [1.815, 5.896, 19.045], [7.413, 4.005, 22.002], [2.164, 2.592, 21.52], [3.281, 7.062, 13.146], [5.666, 2.589, 21.519], [3.912, 9.254, 22.006], [2.524, 5.676, 16.458], [9.163, 7.84, 21.521], [6.093, 8.777, 15.829], [0.414, 5.446, 23.529], [5.662, -0.132, 21.717], [7.413, 0.197, 23.528], [10.31, 0.881, 16.48], [9.156, 7.717, 15.789], [7.426, 1.486, 18.603], [9.162, 1.343, 23.103], [3.914, 2.637, 23.477], [5.608, 9.01, 17.733], [2.165, 6.591, 23.107], [2.164, -0.131, 21.716], [0.412, 0.197, 23.53], [3.915, 5.444, 23.528], [5.21, 3.82, 17.742], [7.177, 7.176, 16.055], [3.948, 9.082, 19.873], [0.413, 9.256, 22.006], [3.914, 4.005, 22.001], [8.946, 8.016, 19.341], [10.683, 1.142, 19.288], [5.701, 2.698, 19.343], [3.511, 4.935, 18.082], [7.334, 9.124, 19.961], [9.071, 9.616, 18.072], [9.277, 3.289, 17.577], [5.664, 6.592, 23.103], [2.163, 1.342, 23.105], [0.412, 7.888, 23.481], [5.834, 7.805, 19.434], [0.535, 8.738, 19.657], [7.988, 9.593, 15.697], [9.163, -0.134, 21.715], [2.379, 7.685, 19.422], [5.662, 7.84, 21.518], [8.398, 0.714, 16.875], [2.205, 0.761, 17.861], [5.664, 5.117, 21.713], [0.39, 3.663, 19.85], [7.411, 7.888, 23.478], [0.376, 8.748, 16.079], [7.413, 2.639, 23.479], [2.484, 8.759, 17.671], [0.41, 2.639, 23.476], [0.413, 4.007, 22.002], [9.164, 6.592, 23.106], [9.164, 5.119, 21.715], [2.15, 3.372, 17.761], [9.129, 2.539, 19.396], [4.628, 0.6, 16.304], [7.299, 4.724, 16.771], [9.587, 6.93, 17.804], [7.518, 2.679, 11.093], [7.415, 3.72, 19.9], [0.357, 5.016, 17.506], [4.25, 6.646, 18.905], [0.849, 0.946, 13.056], [4.215, 7.798, 10.747], [4.947, 2.495, 14.439], [7.212, 3.884, 13.866], [2.76, 0.092, 11.519], [9.32, 5.067, 13.42], [5.88, 7.554, 12.933], [2.163, 1.846, 15.455], [2.187, 7.615, 15.196], [7.626, 9.152, 12.694], [8.612, 0.673, 12.836]]}, "notes_on_the_results": {"known_limit": "Where our DFT code holds a lanthanide's 4f shell in the core, it uses pslibrary's PAW files with an added f projector. That projector was set by agreement with VASP, so a repeat in VASP isn't wholly independent. "}, "run_times": ["melt and quench of 2 cells with the learned potential PET-MAD, 64 runs (162 atoms): 2,136 to 4,537 s each on 4 vCPUs (AMD EPYC, Intel Xeon).", "r²SCAN relaxation in our DFT code, 128 runs (162 atoms): 134 to 1,223 s each on 16 vCPUs (AMD EPYC, Intel Xeon).", "HSE06 single point in our DFT code, 4 runs (162 atoms): 414 to 756 s each on 16 vCPUs (AMD EPYC, Intel Xeon)."]}